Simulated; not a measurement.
{"formula": "C5H5CuN3O5", "space_group": "Pnma", "property": "band gap", "method": {"name": "HSE06, without phonons or spin–orbit coupling", "program": "dft", "known_error": "In our tests on nine magnetic oxides of copper, HSE06's gap was always wider than the measured one, by 1.4 eV on average."}, "notes": ["Whether the gap is direct is judged in the zone of the magnetic cell, which is twice as large as the crystal's primitive cell and folds its bands.", "Excitations within a partly filled d shell can absorb light far below this gap.", "The remaining notes are on the crystal's structure and ground state.", "r²SCAN+rVV10 can choose the wrong magnetic order, or give one to a crystal that really has none."], "structure": {"cell": {"a": 7.657, "b": 6.66, "c": 14.728}, "sites": [["Cu", "4c", 0.1162, 0.25, 0.1796], ["C", "4c", 0.2837, 0.25, 0.3598], ["C", "8d", 0.0685, 0.6462, 0.2608], ["C", "8d", 0.1294, 0.6459, 0.1075], ["O", "4c", 0.0192, 0.25, 0.5317], ["O", "4c", 0.2361, 0.25, 0.9574], ["O", "4c", 0.2959, 0.25, 0.2741], ["O", "4c", 0.3607, 0.25, 0.0905], ["O", "4c", 0.418, 0.25, 0.4088], ["N", "4c", 0.3717, 0.25, 0.0041], ["N", "8d", 0.1017, 0.5449, 0.1841], ["H", "4c", 0.1553, 0.25, 0.3933], ["H", "8d", 0.0421, 0.5627, 0.3224], ["H", "8d", 0.1515, 0.5612, 0.046]], "relaxed_in": "r²SCAN+rVV10", "starting_structure": "a measured one from the Crystallography Open Database"}, "values": {"band_gap_eV": 3.77, "gap_type": "indirect, but nearly direct", "least_direct_gap_eV": 3.79, "sizes_of_the_largest_moments_within_atomic_spheres_μB": {"Cu": 0.74}}, "ground_state": {"method": "r²SCAN+rVV10", "program": "dft", "energy_above_hull_meV_per_atom": 424, "band_gap_eV": 1.65, "magnetic_order": "antiferromagnetic"}, "run_times": {"this_property": ["HSE06 single point with band energies (152 atoms, 4 k-points, bands at 3 k-points, spin-polarised): 2.7 min on 32 vCPUs (AMD EPYC)."]}}